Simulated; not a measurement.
{"step": "RhF* → Rh* + F*", "covered_by": "AlF*, 10 in the cell, or 9.9 a nm²", "face": "Rh(111)", "about": "Part of a network of reactions for the thermal atomic layer deposition of Rh on itself. The slab was cut from the crystal at rev-vdW-DF2's lattice (a = 3.811 Å), and is 6.6 Å thick, with its lowest 50% of atoms held. In rev-vdW-DF2's tests of this slab with Cl, CO and an adatom, a finer k-mesh than the energies' moved an energy of adsorption by up to 0.01 eV (0.6%), a wider cell (where the site was the same) by 0.04 eV (2.1%), and more held layers by 0.06 eV (3.0%), where the percentages are of those energies' mean size. The clean slab has no moment in rev-vdW-DF2, but r²SCAN+rVV10 has a magnetic state that is 3 meV an atom lower, which isn't used.", "method": "Plane-wave PAW DFT in our DFT code. rev-vdW-DF2 made the structures and vibrations, from starts that learned potentials proposed, and r²SCAN+rVV10, optB88-vdW and RPBE are single points on those structures. optB88-vdW is close kin to rev-vdW-DF2, so their agreement shows little. RPBE has no dispersion, so it binds large fragments too weakly, to the slab and to each other. A star marks what is adsorbed. Energies are electronic, with no zero-point energy unless they say so. PET-MAD ran with D3 dispersion. The slab is Rh64, with its lowest 32 atoms held, in a cell of 1.01 nm² by 25 Å, with a dipole correction. Its k-mesh is 2×2 shifted for structures and 3×3 shifted for energies, which are extrapolated from a Gaussian smearing of 0.2 eV. Each energy had a search for lower electronic states. rev-vdW-DF2's also tested for a magnet, and the other methods have spin only where it found one. In a bond or a structure the slab's atoms are marked (s) and the layer's (l), and z is from the slab's highest atom under the layer alone. Atoms count as bonded within 1.22 times the sum of their covalent radii plus 0.1 Å, and hollows of different stacking aren't told apart. Wavenumbers are with the slab held still, so by the reduced mass the stretch of a bond to one of its atoms is too low, by up to about half where that atom is much the lighter. The layer is held still too, so the stretch of a heavy atom's bond to one of its light atoms can be several times too low. The layer's copies are spectators, and whatever the equation names is added to them. Every structure has that same count, which stay whole on the slab but are arranged anew, and its energy is taken against the layer alone, as its own search arranged it, which needn't be the lowest way. What is added can squeeze the spectators into the rest of a small cell, which can cost more than on a wide face at this coverage. Only a metal atom that is added, bare or in a complex, may bond to spectators, and not if one of its ligands is their like. Any other bond to one counts as another species, and so as another step. Whether such a layer would form, or last at a process's temperature, isn't tested here. Each reactant and product is at its lowest found, in a cell of its own with the whole layer.", "the_layer_alone_in_rev-vdW-DF2": {"copies_by_their_bonds": {"Al to 3 Rh": 10}, "contacts_of_bonding_length_between_copies": {"Al–F": 9, "Al–Al": 14}}, "search": "The learned potential PET-MAD began 36 scans and 80 guesses with the bonds half made, tried tops in 64 further arrangements of the spectators, and refined the lowest.", "known_errors": ["Against 15 barriers of small molecules on Ru, Rh, Ir and NiAl, derived from measurements (three are those of functionals that match molecular beams, one of them RPBE), the mean absolute error was 0.41 eV (46% of the mean size) in rev-vdW-DF2, 0.50 (55%) in r²SCAN+rVV10, 0.35 (39%) in optB88-vdW and 0.16 (18%) in RPBE. On average rev-vdW-DF2 put the 7 from the gas 0.56 eV (77%) too low, the 5 splittings on the surface 0.29 eV (31%) too low and the 3 recombinations 0.28 eV (22%) too high. In rev-vdW-DF2, 29 differences between them of over 0.2 eV (0.87 on average) were 58% off, and 86% had the right sign. So rev-vdW-DF2 missed our pass mark (0.2 eV and 25%, with differences under 50% off and 85% right in sign). RPBE met it. Trends between faces are barely tested. No measured case had a halogen, a precursor or a large ligand, or was on Mo or a silicide.", "In all 26 whole reactions that were checked against tabulated enthalpies (of metal halides, carbonyls and RuO₄), all four methods put the way from the gaseous precursor to the film too far uphill, by a mean 1.6 to 1.9 eV a molecule (47% to 57% of the mean size). Their spread doesn't show this error, and how it's shared among the steps is unknown.", "That check is of clean faces. Among spectators only two values were checked, water's binding among O on Ru and CO's barrier to burning among O on Rh (with 0.44 of a layer, against the measured 0.5), and the mean absolute error was 0.18 eV (20% of the mean size) in rev-vdW-DF2, 0.33 (37%) in r²SCAN+rVV10, 0.18 (21%) in optB88-vdW and 0.27 (30%) in RPBE. These are too few for a pass.", "A lower arrangement may exist. A fragment that is no step's reactant has seldom had such a start.", "Of 161 random states and tops on covered faces, a search twice as long from another seed found one lower by over 0.1 eV for 29 (18%), by 1.12 eV at most, and only a higher one for 25. It found one for 1 of the 2 that had none.", "In 14 random cases with no spin in the narrower cells, VASP's r²SCAN+rVV10 gave the saddles' heights over their two ends within 0.008 eV of this program's on average (1.0% of their mean size), and 0.04 eV at worst."], "outcome": "Its barrier is unknown, which doesn't show that the step is slow. The search with the potential found no path from these reactants to these products. That may mean that the layer leaves it no room or reacts with it, or only that the search failed.", "reaction_energy_eV": {"covered": {"rev-vdW-DF2": 0.88, "r²SCAN+rVV10": 1.13, "optB88-vdW": 0.73, "RPBE": 0.98, "range": "0.40 eV, 43% of their mean size (0.40 eV without RPBE)", "signs": "agree"}, "clean": {"rev-vdW-DF2": 0.64, "r²SCAN+rVV10": 0.53, "optB88-vdW": 0.6, "RPBE": 0.81}}, "doubts": ["Some of these results are doubtful; see the notes after them."], "notes_on_the_results": {"doubts": ["In rev-vdW-DF2 1 of 2 starts of RhF* didn't stay as they were. The lowest of those bonded to a spectator, or changed or pushed off one, 1.68 eV below the given state, which may be short-lived.", "In rev-vdW-DF2 1 of 3 starts of F* didn't stay as they were. The lowest of those bonded to a spectator, or changed or pushed off one, 3.45 eV below the given state, which may be short-lived."]}, "run_times": ["a search for a fragment's layers with the learned potential PET-MAD (104 atoms): 2,125 s on 16 vCPUs (AMD EPYC).", "anneals by molecular dynamics, and relaxations with a learned potential, and not DFT (84 atoms): 103 s on one shared H100.", "relaxations with a learned potential, and not DFT (84 atoms): 1 s on one shared H100.", "rev-vdW-DF2 relaxation of a slab in our DFT code, 4 runs (84 atoms): 53 to 76 s each on 16 vCPUs (AMD EPYC).", "rev-vdW-DF2 single point on a slab in our DFT code, with a search for lower electronic states (84 atoms): 229 s on 16 vCPUs (AMD EPYC).", "a search for a fragment's poses with the learned potential PET-MAD (66 atoms): 134 s on 16 vCPUs (AMD EPYC).", "a search for a step's saddles with the learned potential PET-MAD, 2 runs (66 to 86 atoms): 620 to 2,784 s each on 16 vCPUs (AMD EPYC, Intel Xeon).", "a search for a fragment's poses among spectators with the learned potential PET-MAD (86 atoms): 709 s on 16 vCPUs (Intel Xeon)."]}